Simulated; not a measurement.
{"formula": "Sr4ZnGa2", "space_group": "I4/mmm", "property": "magnetic moments under pressure", "method": {"name": "r²SCAN, from cells of slightly less and more volume with the shape and atoms relaxed, at 0 K", "program": "dft", "known_error": "In our tests of r²SCAN on three strongly magnetic metals, the net moment's fall with pressure was within 12% of the measured one in two of them, but three times too small in YFe₂, and in 29 crystals whose d ln m/d ln V was 1 or more, another meta-GGA found no magnetic order in half, and typically differed by a factor of two in the rest."}, "caution": "The crystal's structure or ground state is in some doubt; see the notes after the results.", "values": {"log_moment_slope_with_log_volume": 3.29, "hydrostatic_bulk_modulus_GPa": 26.0}, "structure": {"cell": {"a": 7.789, "c": 7.713}, "sites": [["Sr", "8f", 0.25, 0.25, 0.25], ["Zn", "2a", 0, 0, 0], ["Ga", "4c", 0, 0.5, 0]], "relaxed_in": "r²SCAN", "starting_structure": "a calculated one from the Alexandria database"}, "ground_state": {"method": "r²SCAN", "program": "dft", "energy_above_hull_meV_per_atom": 86, "magnetic_order": "antiferromagnetic"}, "notes_on_the_results": {"notes": ["With 2% less and more volume (steps of 0.02 in ln V), and the shape and atoms relaxed, in the same magnetic order, the pressure changes by +0.54 and −0.50 GPa, which is a bulk modulus of 26.0 GPa. Each 1% of volume changes a by 0.31% and c by 0.38%.", "The integral of the spin density's size, which is 0.25 μB per atom, changes by −6.67% when squeezed and by +6.48% when stretched, so d ln m/d ln V is 3.29.", "The remaining notes are on the crystal's structure and ground state.", "Only some starts reach its moments, and DFT often gives such a metal moments that the real one lacks, so this one's may not be real."]}, "run_times": {"this_property": ["r²SCAN relaxation in a fixed cell, 7 runs (14 atoms, 200 k-points, spin-polarised, 1 step): 12 to 40 s each on 16 vCPUs, summing to 3.4 min."]}}